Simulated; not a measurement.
{"formula": "CrAu8Al2", "space_group": "C2/m", "property": "Bader charges", "method": {"name": "r²SCAN, with Bader's analysis of the density", "program": "our DFT code", "known_error": "In our tests on over 100 crystals, our DFT code's and VASP's mean charges of an element differed by 0.01 e in the median, and by about 0.3 e at most, in perchlorates, where our DFT code's match a calculation with all the electrons."}, "notes": ["Sites are numbered by element in the order of the structure's list, and are given only where an element's atoms differ by 0.05 e or more.", "A Bader charge is not an oxidation state: in a salt it's usually smaller, and in an alloy it also counts how the atoms share the space.", "Our own script averages the atoms' charges, and gives any maximum of the density on a bond between two like atoms of a non-metal or metalloid to those atoms.", "Electrons between the atoms, as in an electride, count as an atom's unless the density has a maximum there.", "The values leave out spin–orbit coupling.", "The remaining notes are on the crystal's structure and ground state.", "r²SCAN puts the magnetic metals Cr, Fe and Co too low in energy beside many of their compounds, so one that has been made can seem unstable, most of all where that element is among its competing phases.", "r²SCAN can give a metal moments that are too large, or that the real one lacks, and can choose the wrong order."], "values": {"mean_charges_e": {"Cr": 0.99, "Au": -0.61, "Al": 1.93}, "charges_of_unlike_sites_e": {"Au1": -0.75, "Au2": -0.57, "Au3": -0.71, "Au4": -0.39}, "mean_basin_volumes_Å3": {"Cr": 11.6, "Au": 20.0, "Al": 6.6}}, "structure": {"cell": {"a": 14.437, "b": 4.099, "c": 6.625, "beta": 109.46}, "sites": [["Cr", "2a", 0, 0, 0], ["Au", "4i", 0.1081, 0, 0.4631], ["Au", "4i", 0.177, 0, 0.923], ["Au", "4i", 0.3502, 0, 0.7864], ["Au", "4i", 0.4594, 0, 0.2692], ["Al", "4i", 0.2815, 0, 0.3394]], "relaxed_in": "r²SCAN", "starting_structure": "a calculated one from the Alexandria database"}, "ground_state": {"method": "r²SCAN", "program": "our DFT code", "energy_above_hull_meV_per_atom": 27, "magnetic_order": "ferromagnetic"}, "run_times": {"this_property": ["Our DFT code, r²SCAN single point with Bader charges (11 atoms, 512 k-points, spin-polarised): 55 s on 16 vCPUs (AMD EPYC)."]}}